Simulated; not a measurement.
{"formula": "GdIn3", "space_group": "Pm-3m", "property": "cell", "units": {"volume": "Å³ per atom", "a": "Å"}, "notes": ["A calculated cell leaves out zero-point and thermal expansion, unless its method names them.", "The starting structure is a calculated one from the Materials Project, with 4 atoms in the primitive cell.", "Each ground state has the lowest of a few collinear magnetic orders, which needn't be the real crystal's.", "A method without structure_from relaxed the crystal itself. Its time sums all of its runs on this crystal, with any search of magnetic orders. A method with structure_from starts from that ground state, whose runs its time leaves out, and so does one with relaxed_again_from, which then relaxes the crystal by its own method. Runs on elements and free atoms, which many crystals share, are mostly left out too. Machines differ, so like runs' times can differ severalfold. K-points are counted before symmetry."], "calculated": {"learned potentials": [{"method": "MACE-MPA-0 (a learned potential that was trained on PBE), at its own relaxed structure and not DFT's", "program": "UPET 0.3.1; MACE 0.3.16; ASE 3.30", "calculation": "a look by learned potentials", "values": {"volume": 25.38}, "vCPU_hours": 0.27, "longest_run": "The learned potentials MACE-MPA-0, PET-MAD, PET-OMat and PET-OMATPES, relaxation in each (1 atom): 29 s on 4 vCPUs (AMD EPYC)", "time_is_shared_with": ["PET-OMATPES", "PET-OMat"]}, {"method": "PET-OMat (a learned potential that was trained on PBE), at its own relaxed structure and not DFT's", "program": "UPET 0.3.1; MACE 0.3.16; ASE 3.30", "calculation": "a look by learned potentials", "values": {"volume": 25.62}, "vCPU_hours": 0.27, "longest_run": "The learned potentials MACE-MPA-0, PET-MAD, PET-OMat and PET-OMATPES, relaxation in each (1 atom): 29 s on 4 vCPUs (AMD EPYC)", "time_is_shared_with": ["PET-OMATPES", "MACE-MPA-0"]}, {"method": "PET-OMATPES (a learned potential that was trained on r²SCAN), at its own relaxed structure and not DFT's", "program": "UPET 0.3.1; MACE 0.3.16; ASE 3.30", "calculation": "a look by learned potentials", "values": {"volume": 25.02}, "vCPU_hours": 0.27, "longest_run": "The learned potentials MACE-MPA-0, PET-MAD, PET-OMat and PET-OMATPES, relaxation in each (1 atom): 29 s on 4 vCPUs (AMD EPYC)", "time_is_shared_with": ["PET-OMat", "MACE-MPA-0"]}], "the local density approximation": [{"method": "LDA", "program": "our DFT code", "values": {"volume": 23.12, "a": 4.522}, "magnetic_order": "antiferromagnetic", "vCPU_hours": 0.24, "longest_run": "Our DFT code, LDA single point with band energies (8 atoms, 1,728 k-points, bands at 126 k-points, spin-polarised): 21 s on 16 vCPUs (Intel Xeon)"}], "GGAs": [{"method": "AM05", "program": "VASP 6.6.1", "values": {"volume": 24.17, "a": 4.589}, "magnetic_order": "antiferromagnetic"}, {"method": "BLYP", "program": "our DFT code", "values": {"volume": 27.63, "a": 4.799}, "magnetic_order": "antiferromagnetic", "vCPU_hours": 0.23, "longest_run": "Our DFT code, BLYP single point with band energies (8 atoms, 1,024 k-points, bands at 121 k-points, spin-polarised): 21 s on 16 vCPUs (AMD EPYC)"}, {"method": "PBE", "program": "VASP 6.6.1", "values": {"volume": 25.6, "a": 4.678}, "magnetic_order": "antiferromagnetic"}, {"method": "PBE", "program": "our DFT code", "values": {"volume": 25.55, "a": 4.675}, "magnetic_order": "antiferromagnetic", "vCPU_hours": 0.25, "longest_run": "Our DFT code, PBE single point (8 atoms, 1,000 k-points, spin-polarised): 26 s on 16 vCPUs (Intel Xeon)"}, {"method": "PBEsol", "program": "our DFT code", "values": {"volume": 24.0, "a": 4.579}, "magnetic_order": "antiferromagnetic", "vCPU_hours": 0.38, "longest_run": "Our DFT code, PBEsol relaxation (4 atoms, 3,456 k-points, spin-polarised, 4 steps): 32 s on 16 vCPUs (Intel Xeon)"}, {"method": "PBEsol", "program": "VASP 6.6.1", "values": {"volume": 24.03, "a": 4.581}, "magnetic_order": "antiferromagnetic"}, {"method": "revPBE", "program": "our DFT code", "values": {"volume": 26.27, "a": 4.719}, "magnetic_order": "antiferromagnetic", "vCPU_hours": 0.18, "longest_run": "Our DFT code, revPBE single point with band energies (8 atoms, 1,024 k-points, bands at 128 k-points, spin-polarised): 16 s on 16 vCPUs (AMD EPYC)"}, {"method": "RPBE", "program": "our DFT code", "values": {"volume": 26.57, "a": 4.737}, "magnetic_order": "antiferromagnetic", "vCPU_hours": 0.37, "longest_run": "Our DFT code, RPBE single point with band energies (8 atoms, 1,024 k-points, bands at 128 k-points, spin-polarised): 59 s on 16 vCPUs (Intel Xeon)"}], "GGAs with dispersion forces": [{"method": "BEEF-vdW", "program": "VASP 6.6.1", "values": {"volume": 26.22, "a": 4.716}, "magnetic_order": "antiferromagnetic"}, {"method": "optB86b-vdW", "program": "VASP 6.6.1", "values": {"volume": 24.77, "a": 4.627}, "magnetic_order": "antiferromagnetic"}, {"method": "optB88-vdW", "program": "VASP 6.6.1", "values": {"volume": 25.33, "a": 4.662}, "magnetic_order": "antiferromagnetic"}, {"method": "PBE+D3", "program": "our DFT code", "values": {"volume": 24.29, "a": 4.597}, "magnetic_order": "antiferromagnetic", "vCPU_hours": 0.23, "longest_run": "Our DFT code, PBE+D3 single point with band energies (8 atoms, 1,000 k-points, bands at 121 k-points, spin-polarised): 34 s on 16 vCPUs (Intel Xeon)"}, {"method": "rev-vdW-DF2", "program": "VASP 6.6.1", "values": {"volume": 24.88, "a": 4.634}, "magnetic_order": "antiferromagnetic"}, {"method": "revPBE+D3", "program": "our DFT code", "values": {"volume": 23.96, "a": 4.576}, "magnetic_order": "antiferromagnetic", "vCPU_hours": 0.39, "longest_run": "Our DFT code, revPBE+D3 single point with band energies (8 atoms, 1,728 k-points, bands at 121 k-points, spin-polarised): 53 s on 16 vCPUs (Intel Xeon)"}, {"method": "rVV10", "program": "VASP 6.6.1", "values": {"volume": 25.92, "a": 4.698}, "magnetic_order": "antiferromagnetic"}, {"method": "vdW-DF-cx", "program": "VASP 6.6.1", "values": {"volume": 24.28, "a": 4.597}, "magnetic_order": "antiferromagnetic"}, {"method": "vdW-DF2", "program": "VASP 6.6.1", "values": {"volume": 28.61, "a": 4.855}, "magnetic_order": "antiferromagnetic"}, {"method": "vdW-DF3-opt2", "program": "VASP 6.6.1", "values": {"volume": 24.73, "a": 4.625}, "magnetic_order": "antiferromagnetic"}], "meta-GGAs": [{"method": "LAK", "program": "VASP 6.6.1", "values": {"volume": 26.58, "a": 4.737}, "magnetic_order": "antiferromagnetic"}, {"method": "r²SCAN", "program": "our DFT code", "values": {"volume": 24.84, "a": 4.632}, "magnetic_order": "antiferromagnetic", "vCPU_hours": 0.19, "longest_run": "Our DFT code, r²SCAN single point (8 atoms, 432 k-points, spin-polarised): 21 s on 4 vCPUs (AMD EPYC)"}, {"method": "r²SCAN", "program": "VASP 6.6.1", "values": {"volume": 24.96, "a": 4.639}, "magnetic_order": "antiferromagnetic"}, {"method": "r²SCAN", "program": "ABINIT 10.8.3", "values": {"volume": 25.02, "a": 4.643}, "magnetic_order": "antiferromagnetic"}, {"method": "r²SCAN+D3", "program": "our DFT code", "values": {"volume": 24.31, "a": 4.598}, "magnetic_order": "antiferromagnetic", "vCPU_hours": 0.17, "longest_run": "Our DFT code, r²SCAN+D3 single point (8 atoms, 448 k-points, spin-polarised): 16 s on 4 vCPUs (AMD EPYC)"}, {"method": "r²SCAN+D4", "program": "our DFT code", "values": {"volume": 24.54, "a": 4.613}, "magnetic_order": "antiferromagnetic", "vCPU_hours": 0.15, "longest_run": "Our DFT code, r²SCAN+D4 single point (8 atoms, 448 k-points, spin-polarised): 15 s on 4 vCPUs (AMD EPYC)"}, {"method": "r²SCAN+rVV10", "program": "our DFT code", "values": {"volume": 24.36, "a": 4.602}, "magnetic_order": "antiferromagnetic", "vCPU_hours": 0.33, "longest_run": "Our DFT code, r²SCAN+rVV10 single point with band energies (8 atoms, 448 k-points, bands at 128 k-points, spin-polarised): 44 s on 16 vCPUs (Intel Xeon)"}], "hybrid functionals": [{"method": "B3LYP", "program": "our DFT code", "values": {"volume": 26.42, "a": 4.728}, "magnetic_order": "antiferromagnetic, undecided", "vCPU_hours": 8.3, "longest_run": "Our DFT code, B3LYP relaxation (8 atoms, 128 k-points, spin-polarised, 5 steps): 16 min on 16 vCPUs (Intel Xeon)"}, {"method": "HSE06", "program": "our DFT code", "values": {"volume": 25.08, "a": 4.647}, "magnetic_order": "antiferromagnetic, undecided", "vCPU_hours": 7.2, "longest_run": "Our DFT code, HSE06 relaxation (8 atoms, 128 k-points, spin-polarised, 4 steps): 9.7 min on 16 vCPUs (Intel Xeon)"}, {"method": "HSE06+D3", "program": "our DFT code", "values": {"volume": 23.43, "a": 4.543}, "magnetic_order": "antiferromagnetic, undecided", "vCPU_hours": 5.1, "longest_run": "Our DFT code, HSE06+D3 relaxation (8 atoms, 128 k-points, spin-polarised, 5 steps): 7.6 min on 16 vCPUs (AMD EPYC)"}, {"method": "HSEsol", "program": "our DFT code", "values": {"volume": 24.14, "a": 4.588}, "magnetic_order": "antiferromagnetic, undecided", "vCPU_hours": 7.7, "longest_run": "Our DFT code, HSEsol relaxation (8 atoms, 128 k-points, spin-polarised, 4 steps): 14 min on 16 vCPUs (Intel Xeon)"}, {"method": "PBE0", "program": "our DFT code", "values": {"volume": 24.98, "a": 4.641}, "magnetic_order": "antiferromagnetic, undecided", "vCPU_hours": 6.2, "longest_run": "Our DFT code, PBE0 relaxation (8 atoms, 128 k-points, spin-polarised, 4 steps): 7.4 min on 16 vCPUs (Intel Xeon)"}, {"method": "r²SCAN0", "program": "our DFT code", "values": {"volume": 24.76, "a": 4.626}, "magnetic_order": "antiferromagnetic, undecided", "vCPU_hours": 7.8, "longest_run": "Our DFT code, r²SCAN0 relaxation (8 atoms, 128 k-points, spin-polarised, 4 steps): 14 min on 16 vCPUs (Intel Xeon)"}, {"method": "r²SCANh", "program": "our DFT code", "values": {"volume": 24.84, "a": 4.632}, "magnetic_order": "antiferromagnetic, undecided", "vCPU_hours": 5.4, "longest_run": "Our DFT code, r²SCANh single point (8 atoms, 128 k-points, spin-polarised): 6.0 min on 16 vCPUs (Intel Xeon)"}]}, "without_a_value": [{"methods": ["SCAN in VASP"], "why": "Our set-up doesn't run it."}, {"methods": ["revTPSS in VASP"], "why": "Our set-up doesn't run it."}, {"methods": ["MS2 in VASP"], "why": "Our set-up doesn't run it."}, {"methods": ["r²SCAN-L in VASP"], "why": "Our set-up doesn't run it."}, {"methods": ["OFR2 in VASP"], "why": "Our set-up doesn't run it."}]}